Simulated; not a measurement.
{"title": "an adsorbed NbCl₄ taking Cl from the terrace, and leaving as NbCl₅, on Nb(110) with 6 Cl on the cell's terrace", "sort": "a metal adatom's uptake of a ligand, and its desorption", "process": "chemical etching, by neutral molecules or atoms in a vacuum, with no ions, light or solvent", "equation": "*NbCl₄ + *Cl → NbCl₅(g)", "notation": "A star marks an atom or group that is bound to the metal, and (g) one molecule in the gas. The adatom is written with every ligand that touches it, whether or not that also touches the terrace.", "surface": "Nb(110), with one Nb adatom as *NbCl₄, and 6 further Cl on the terrace in each cell (4.9 per nm²). A learned potential relaxed 240 arrangements, and DFT 3 of the lowest that have just those ligands on the adatom, a further Cl near it and a whole terrace. The lowest that kept those ligands and the terrace in DFT is used, and another form may be lower.", "series": [{"series": "A metal's adatom takes a ligand from the terrace and desorbs (the element that it takes: Cl; the atoms of that element that it already has: 4; its other ligands, which are O atoms: 0; the atoms of that element on the cell's terrace: 6)", "what_changes": "the metal and its face", "here": "Nb on Nb(110)"}, {"series": "A metal's adatom takes a ligand from the terrace and desorbs (the metal and its face: Nb on Nb(110); the element that it takes: Cl; its other ligands, which are O atoms: 0; the atoms of that element on the cell's terrace: 6)", "what_changes": "the atoms of that element that it already has", "here": 4}, {"series": "A metal's adatom takes a ligand from the terrace and desorbs (the metal and its face: Nb on Nb(110); the element that it takes: Cl; the atoms of that element that it already has: 4; its other ligands, which are O atoms: 0)", "what_changes": "the atoms of that element on the cell's terrace", "here": 6}], "method": {"slab": "The slab was cut from the bulk crystal, with 4 atomic layers. The lowest 2 are held at the bulk's places. For this record DFT relaxed all but the 32 held atoms of the slab's 75 (Nb₆₅Cl₁₀), in a periodic cell of 11.41 by 11.41 Å at 109° (1.23 nm²) that is 22.5 Å high.", "dft": "Plane-wave PAW DFT, with a cutoff of 510 eV (around which the plane waves fade out), a 3×3 mesh of k-points centred on Γ, Gaussian smearing of 0.2 eV and a dipole correction. Each gas is one molecule in a box, at the same cutoff. Structures were converged on r²SCAN+rVV10's own forces, to 0.03 eV/Å unless a doubt says otherwise, by our optimiser, in which a learned potential only chooses the next point. Each energy is then a single point with a search for lower electronic states, magnetic ones included. The values in rev-vdW-DF2 and RPBE are such single points on r²SCAN+rVV10's structures, and not those methods' own minima or saddles. RPBE has no dispersion term, so can put a state that dispersion binds, as it does a large adsorbed molecule, far too high.", "search": "Paths were searched with the potential PET-MAD (PET-MAD-S 1.6, learned from r²SCAN without spin), with D3(BJ) added. From 4 choices of reacting atoms it relaxed 240 poses with the bonds half made, tried to climb from 0 of them to saddles, and drove the bonds from 78 other starts, and found 0 paths. The choices were of these sorts: with Cl pulled along the terrace; with Cl pulled off the terrace. A path, or another reaction altogether, may exist. Beside those counts, a second search from 20 new starts, with another learned potential, offered DFT no further path.", "zero_point_terms": "They are harmonic, from the vibrations of 15 atoms at and around the reacting bonds, with all the others held."}, "known_errors": ["This sort of step hasn't been checked against measurements. In a related check of 14 measured bonds of H, O, Cl and I atoms to metals, r²SCAN+rVV10 overbound by a mean 12% (28% in the four with a halogen), where RPBE erred by 5%.", "In 25 such steps whose site and path were searched again, from other seeds and harder, the barrier moved by a mean 0.09 eV (16%). It fell by 0.1 to 0.2 eV in four, and rose by 0.1 to 0.5 eV in six. ", "Energies are electronic ones, extrapolated to no smearing, with no zero-point, thermal or entropy terms and no spin–orbit coupling. They hold for this slab and coverage, and the slab's size wasn't varied for this case.", "The adatom stands for one that a step edge, an ion or earlier etching has supplied, and the cost of making it isn't included. Real metals often etch through a thicker reacted layer, or as dimers and trimers, which weren't calculated."], "doubts": ["Some of these results are doubtful; see the notes after them."], "reacting_bonds": {"mechanism_searched": "The adatom binds one more Cl, which may also stay bound to the terrace. The path ends at the adsorbed NbCl₅, if that has a minimum, and the desorption is then given only as an energy.", "bonds_to_form": ["Nb65–Cl71"], "bonds_free_to_break_or_stay": ["Nb56–Cl71", "Nb51–Cl71", "Nb55–Cl71"]}, "outcome": "No path for this step was found, so the barrier is unknown. The search ended thus: “The search with the potential found no path.” The product is the lowest that a separate search with the potential found, relaxed by DFT.", "values": [{"quantity": "barrier", "definition": "No path was found.", "eV": null}, {"quantity": "reaction energy", "definition": "The energy of the products apart less that of the surface before the step. It's negative where the step releases energy. The surface after is the lowest of 3 relaxed forms.", "eV": {"r²SCAN+rVV10": 6.66, "rev-vdW-DF2": 5.69, "RPBE": 2.88}, "agreement": "The slab's 2 methods with dispersion agree on the sign, and span 0.97 eV, or 15% of r²SCAN+rVV10's value. RPBE, without dispersion, has the same sign as r²SCAN+rVV10.", "zero_point_term_to_add_eV": {"r²SCAN+rVV10": -0.03}}, {"quantity": "reaction energy to the lowest adsorbed product found", "definition": "The energy of the lowest adsorbed product of a separate search, to which no path was calculated, less that of the surface before the step. In it the adatom is on 4 terrace atoms, and has Cl at 2.40 Å (clear of the terrace), Cl at 2.56 Å (on 3 terrace atoms), Cl at 2.56 Å (on 3 terrace atoms), Cl at 2.56 Å (on 3 terrace atoms) and Cl at 2.56 Å (on 3 terrace atoms).", "eV": {"r²SCAN+rVV10": 0.7, "rev-vdW-DF2": 0.55, "RPBE": 0.15}, "agreement": "The slab's 2 methods with dispersion agree on the sign, and span 0.15 eV, or 21% of r²SCAN+rVV10's value. RPBE, without dispersion, has the same sign as r²SCAN+rVV10."}, {"quantity": "desorption energy from the lowest adsorbed product found", "definition": "The energy of the products apart less that of this adsorbed product. No barrier to it was searched for.", "eV": {"r²SCAN+rVV10": 5.96, "rev-vdW-DF2": 5.15, "RPBE": 2.73}, "agreement": "The slab's 2 methods with dispersion agree on the sign, and span 0.81 eV, or 14% of r²SCAN+rVV10's value. RPBE, without dispersion, has the same sign as r²SCAN+rVV10."}], "notes": ["In the surface after the step the other adsorbed Cl atoms are in the lowest arrangement that was relaxed for this record, so the energies to the gas include their rearranging."], "states": {"about": "All of these are r²SCAN+rVV10's, unless a key names another method. An atom's number is its place in the cell, and a bonded neighbour is any atom within about 1.3 times the sum of the covalent radii, which at a saddle can be a mere contact. Energies count from the surface before the step, with any arriving gas far away. Where a molecule has no bound empty level, its LUMO is a state of its box. A d band's centre is taken from 10 eV below the Fermi level to 5 eV above. The dipole is the whole cell's, and is positive where its positive end is on top.", "in_order": [{"state": "the surface before the step", "is": "a minimum", "energy_eV": 0.0, "lengths_Å": {"Nb65–Cl71": 5.02, "Nb56–Cl71": 2.57, "Nb51–Cl71": 2.53, "Nb55–Cl71": 2.91}, "bonded_neighbours_Å": {"Nb51": "Cl71 2.53, 10 Nb at 2.72 to 3.40", "Nb55": "Cl73 2.59, Cl70 2.60, Cl71 2.91, 10 Nb at 2.81 to 3.39", "Nb56": "Cl74 2.56, Cl71 2.57, 10 Nb at 2.77 to 3.40", "Nb65": "Cl66 2.47, Cl67 2.50, Cl68 2.62, Cl69 2.73, Nb49 2.58, Nb64 2.73, Nb61 2.79, Nb52 3.29", "Cl71": "Nb51 2.53, Nb56 2.57, Nb52 2.80, Nb55 2.91"}, "bader_charges_e": {"Nb51": 0.15, "Nb55": 0.44, "Nb56": 0.26, "Nb65": 0.75, "Cl71": -0.7}, "work_function_eV": 3.85, "d_band_centres_from_the_fermi_level_eV": {"Nb51": 0.45, "Nb55": 0.43, "Nb56": 0.36, "Nb65": 0.19}, "dipole_e_Å": 0.6}, {"state": "the surface after the step", "is": "a minimum", "bonded_neighbours_Å": {"Nb51": "Cl75 2.56, Cl73 2.77, 10 Nb at 2.86 to 3.34", "Nb55": "Cl73 2.53, 10 Nb at 2.74 to 3.47", "Nb56": "10 Nb at 2.70 to 3.30"}, "bader_charges_e": {"Nb51": 0.33, "Nb55": 0.1, "Nb56": -0.02}, "work_function_eV": 4.32, "dipole_e_Å": 0.26}, {"state": "the leaving gas", "is": "a molecule of NbCl₅", "lengths_Å": {"Nb65–Cl71": 2.27}, "bonded_neighbours_Å": {"Nb65": "Cl69 2.27, Cl71 2.27, Cl66 2.27, Cl68 2.32, Cl67 2.32", "Cl71": "Nb65 2.27"}, "bader_charges_e": {"Nb65": 2.41, "Cl71": -0.47}, "homo_lumo_gap_eV": {"r²SCAN+rVV10": 3.18}}]}, "structures": {"about": "Positions in Å of the reacting groups and the atoms that hold them, with the vacuum along +z. The minima and saddles are r²SCAN+rVV10's. The slab is periodic in its plane, so two bonded atoms may be printed a cell apart.", "the surface before the step": "Nb49 3.83 5.43 12.80; Nb50 2.83 8.05 13.09; Nb51 5.64 -0.10 12.85; Nb52 4.81 2.69 13.10; Nb53 6.73 5.40 13.07; Nb55 8.56 -0.03 13.11; Nb56 7.64 2.65 12.88; Nb60 -1.01 2.65 13.04; Nb61 0.88 5.41 12.98; Nb62 -0.01 8.09 13.05; Nb63 2.91 0.04 13.05; Nb64 1.85 2.74 12.93; Nb65 2.68 4.45 14.89; Cl66 0.29 3.83 15.00; Cl67 5.17 4.52 15.02; Cl68 3.17 1.88 15.03; Cl69 1.49 6.91 15.05; Cl71 6.56 1.27 14.77", "the surface after the step": "Nb49 7.56 -5.35 12.92; Nb50 6.63 -2.78 12.95; Nb51 5.74 -0.02 13.02; Nb52 4.72 2.65 13.05; Nb53 6.70 5.45 12.96; Nb55 8.63 0.06 12.95; Nb56 7.65 2.66 12.82; Nb60 10.40 2.64 12.96; Nb61 4.78 -5.30 12.96; Nb62 3.85 -2.72 12.82; Nb63 2.88 0.05 13.05; Nb64 1.91 2.68 12.81"}, "notes_on_the_results": {"doubts": ["The program warned of the electronic state or energy of the lowest adsorbed product (density in vacuum)."]}, "run_times": ["search for an adatom's site with the learned potential PET-MAD and D3(BJ), 2 runs (75 atoms): 466 to 679 s each on 16 vCPUs (AMD EPYC, Intel Xeon).", "r²SCAN+rVV10 relaxation, with the learned potential PET-MAD choosing the steps, 10 runs (69 to 75 atoms): 119 to 443 s each on 16 vCPUs (AMD EPYC, Intel Xeon).", "r²SCAN+rVV10 single point, with a search for lower electronic states, 10 runs (69 to 75 atoms): 634 to 1,571 s each on 16 vCPUs (AMD EPYC, Intel Xeon).", "r²SCAN+rVV10 relaxations of a molecule in the DFT code, from several shapes and spins (6 atoms): 114 s on 8 vCPUs (AMD EPYC).", "starts for a second search with the learned potential PET-MAD and D3(BJ), 3 runs (75 atoms): 191 to 311 s each on 8 vCPUs (AMD EPYC, Intel Xeon).", "searches for saddles and their ends with a learned potential, and not DFT, 3 runs (75 atoms): 17 to 44 s each on one shared H100.", "search for the step's paths with the learned potential PET-MAD and D3(BJ), 3 runs (75 atoms): 1,434 to 2,679 s each on 16 vCPUs (AMD EPYC).", "search for the lowest product with the learned potential PET-MAD and D3(BJ) (75 atoms): 177 s on 16 vCPUs (AMD EPYC).", "relaxations with the learned potential PET-MAD and D3(BJ) (69 atoms): 337 s on 8 vCPUs (AMD EPYC).", "r²SCAN+rVV10 relaxation of a molecule in the DFT code, with the learned potential PET-MAD choosing the steps, 2 runs (6 atoms): 28 to 33 s each on 8 vCPUs (Intel Xeon).", "r²SCAN+rVV10 single point of a molecule in the DFT code, with a search for lower electronic states, 2 runs (6 atoms): 69 to 75 s each on 8 vCPUs (Intel Xeon).", "rev-vdW-DF2 single point of a molecule in the DFT code, with a search for lower electronic states (6 atoms): 41 s on 8 vCPUs (Intel Xeon).", "RPBE single point of a molecule in the DFT code, with a search for lower electronic states (6 atoms): 16 s on 8 vCPUs (Intel Xeon).", "rev-vdW-DF2 single point, with a search for lower electronic states, 3 runs (69 to 75 atoms): 281 to 400 s each on 16 vCPUs (AMD EPYC).", "RPBE single point, with a search for lower electronic states, 3 runs (69 to 75 atoms): 386 to 455 s each on 16 vCPUs (AMD EPYC).", "r²SCAN+rVV10 force constants by finite differences in the DFT code, 2 runs (69 to 75 atoms): 1,329 to 3,159 s each on 16 vCPUs (AMD EPYC).", "r²SCAN+rVV10 force constants by finite differences in the DFT code (6 atoms): 225 s on 8 vCPUs (Intel Xeon)."]}